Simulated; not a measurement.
{"formula": "NaTi8O13", "space_group": "P1", "property": "Bader charges", "method": {"name": "r²SCAN+U (U = 1.4 eV on Ti), with Bader's analysis of the density", "program": "our DFT code", "known_error": "In our tests on over 100 crystals, our DFT code's and VASP's mean charges of an element differed by 0.01 e in the median, and by about 0.3 e at most, in perchlorates, where our DFT code's match a calculation with all the electrons."}, "notes": ["Sites are numbered by element in the order of the structure's list, and are given only where an element's atoms differ by 0.05 e or more.", "A Bader charge is not an oxidation state: in a salt it's usually smaller, and in an alloy it also counts how the atoms share the space.", "Our own script averages the atoms' charges, and gives any maximum of the density on a bond between two like atoms of a non-metal or metalloid to those atoms.", "The remaining notes are on the crystal's structure and ground state.", "r²SCAN+U can choose the wrong magnetic order, or give one to a crystal that really has none.", "A U can give moments to a compound with one d electron that really has none, as it does the metal SrVO₃, and VO₂, whose ions really pair.", "With a U, an order of the d orbitals can distort a crystal far more than it really does."], "caution": "The crystal's structure or ground state is in some doubt; see the notes after the results.", "structure": {"cell": {"a": 6.502, "b": 6.518, "c": 6.606, "alpha": 74.38, "beta": 74.8, "gamma": 75.14}, "sites": [["Na", "1a", 0, 0, 0], ["Ti", "1a", 0.2569, 0.4062, 0.5875], ["Ti", "1a", 0.322, 0.2176, 0.1708], ["Ti", "1a", 0.452, 0.8091, 0.5172], ["Ti", "1a", 0.5265, 0.6293, 0.1263], ["Ti", "1a", 0.6407, 0.348, 0.7806], ["Ti", "1a", 0.7279, 0.1621, 0.405], ["Ti", "1a", 0.862, 0.7533, 0.7167], ["Ti", "1a", 0.9129, 0.5435, 0.3129], ["O", "1a", 0.0118, 0.2222, 0.2719], ["O", "1a", 0.1798, 0.7167, 0.628], ["O", "1a", 0.237, 0.5143, 0.2531], ["O", "1a", 0.3227, 0.2879, 0.8847], ["O", "1a", 0.4003, 0.1329, 0.4943], ["O", "1a", 0.4043, 0.9082, 0.2034], ["O", "1a", 0.5555, 0.6731, 0.8073], ["O", "1a", 0.5822, 0.4869, 0.4549], ["O", "1a", 0.6233, 0.2917, 0.1038], ["O", "1a", 0.7711, 0.069, 0.7204], ["O", "1a", 0.7762, 0.8409, 0.4141], ["O", "1a", 0.8447, 0.673, 0.0411], ["O", "1a", 0.9404, 0.4415, 0.6398]], "relaxed_in": "r²SCAN+U (U = 1.4 eV on Ti)", "starting_structure": "a calculated one from the Materials Project"}, "values": {"mean_charges_e": {"Na": 0.91, "Ti": 2.07, "O": -1.34}, "charges_of_unlike_sites_e": {"Ti1": 2.05, "Ti2": 2.32, "Ti3": 2.06, "Ti4": 2.03, "Ti5": 2.01, "Ti6": 2.0, "Ti7": 2.07, "Ti8": 2.02, "O1": -1.31, "O2": -1.31, "O3": -1.35, "O4": -1.27, "O5": -1.36, "O6": -1.29, "O7": -1.37, "O8": -1.46, "O9": -1.37, "O10": -1.33, "O11": -1.38, "O12": -1.32, "O13": -1.37}, "mean_basin_volumes_Å3": {"Na": 10.0, "Ti": 8.1, "O": 13.9}}, "ground_state": {"method": "r²SCAN+U", "program": "our DFT code", "energy_above_hull_meV_per_atom": 39, "magnetic_order": "antiferromagnetic"}, "notes_on_the_results": {"notes": ["The remaining notes are on the crystal's structure and ground state.", "The crystal's relaxation began in space group R-3 with 22 atoms in the primitive cell, and didn't keep that symmetry.", "Against the structure on which the magnetic orders were first compared, the lowest one's relaxation strains the crystal by up to 1.8% and shifts atoms by up to 0.56 Å."]}, "run_times": {"this_property": ["Our DFT code, r²SCAN+U single point with Bader charges (44 atoms, 90 k-points, spin-polarised): 4.5 min on 16 vCPUs (AMD EPYC)."]}}